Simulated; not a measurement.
{"formula": "Mg5NiPt6", "space_group": "Immm", "property": "electric field gradients and quadrupole couplings", "method": {"name": "r²SCAN", "program": "our DFT code", "known_error": "These runs use our DFT code's usual PAW data, as the ground state did."}, "notes": ["The gradients are for atoms at rest. Vzz is the tensor's principal value of largest size. A coupling is the size of eQVzz/h, for the isotope's tabulated quadrupole moment Q (Stone, IAEA, INDC(NDS)-0833, 2021). A site's number counts its element's sites in the structure's order.", "Spin–orbit coupling is left out, which can move the gradients at and beside Pt. In our tests it moved some heavy elements' by next to nothing, and Bi's in Bi₂Se₃ by over half.", "The gradients are those of the magnetic state, whose order, uneven filling of the orbitals or slight distortion can give a site a gradient or an asymmetry that the structure's symmetry forbids. Where it makes a site's atoms differ, the largest is given. An NQR line leaves out the hyperfine field of that order, which would split it.", "The remaining notes are on the crystal's structure and ground state.", "A non-collinear magnetic order, of which none was calculated, may be lower.", "r²SCAN can give a metal moments that are too large, or that the real one lacks, and can choose the wrong order."], "caution": "Some of these results are doubtful; see the notes after them.", "structure": {"cell": {"a": 4.114, "b": 7.095, "c": 12.343}, "sites": [["Mg", "2a", 0, 0, 0], ["Mg", "4i", 0, 0, 0.3376], ["Mg", "4j", 0.5, 0, 0.1658], ["Ni", "2d", 0.5, 0, 0.5], ["Pt", "4h", 0, 0.2443, 0.5], ["Pt", "8l", 0, 0.2534, 0.1647]], "relaxed_in": "r²SCAN", "starting_structure": "a calculated one from the Alexandria database"}, "values": {"sites": {"Mg1": {"Vzz_1e21_V_per_m2": -0.78, "asymmetry": 0.65, "isotope": "25Mg", "quadrupole_coupling_size_MHz": 3.76, "highest_NQR_line_MHz": 1.05}, "Mg2": {"Vzz_1e21_V_per_m2": -0.74, "asymmetry": 0.1, "isotope": "25Mg", "quadrupole_coupling_size_MHz": 3.56, "highest_NQR_line_MHz": 1.06}, "Mg3": {"Vzz_1e21_V_per_m2": -0.71, "asymmetry": 0.05, "isotope": "25Mg", "quadrupole_coupling_size_MHz": 3.44, "highest_NQR_line_MHz": 1.03}, "Ni": {"Vzz_1e21_V_per_m2": -8.37, "asymmetry": 0.82, "isotope": "61Ni", "quadrupole_coupling_size_MHz": 32.8, "highest_NQR_line_MHz": 18.1}, "Pt1": {"Vzz_1e21_V_per_m2": 16.1, "asymmetry": 0.64, "Vzz_axis": "along b"}, "Pt2": {"Vzz_1e21_V_per_m2": 22.6, "asymmetry": 0.15}}}, "ground_state": {"method": "r²SCAN", "program": "our DFT code", "energy_above_hull_meV_per_atom": 22, "magnetic_order": "antiferromagnetic", "kind_of_order_is_decided_in_this_method": false}, "notes_on_the_results": {"notes": ["By Löwdin's projections in our DFT code, Pt1's d orbitals hold 9.33 electrons, and dxy + dx²−y² − (dxz + dyz)/2 − dz² is −0.10, with z along the axis of Vzz; Pt2's d orbitals hold 9.36 electrons, and dxy + dx²−y² − (dxz + dyz)/2 − dz² is −0.09, with z along the axis of Vzz. These counts move charge from anions to cations, so they compare only between sites with like neighbours, and to about 0.03 electron. A positive imbalance makes Vzz more positive, but uneven p orbitals, which aren't counted, often outweigh it.", "The gradient at Pt1 and Pt2 is what is left of large parts that cancel.", "The gradient at Ni is less sure than the known error says. In our repeats of gradients over 0.3 × 10²¹ V/m² that passed our other checks, our DFT code's and VASP's sizes differed by over a quarter at 17 of 48 sites of Ni, against 4% of the sites of most other elements.", "At Mg1, Mg2, Mg3 and Ni, a coarser mesh of k-points may change the gradient by up to a quarter, or by 0.04 × 10²¹ V/m² where it is small.", "We haven't compared a gradient at Pt1 and Pt2 with measurement, so the known error doesn't cover it.", "Where the asymmetry is near 1, Vzz's sign and axis say little.", "The remaining notes are on the crystal's structure and ground state.", "The magnetic order is undecided, since the lowest states are too close to rank with confidence."]}, "run_times": {"this_property": ["Our DFT code, r²SCAN single point with electric field gradients (24 atoms, 540 k-points, spin-polarised): 3.6 min on 16 vCPUs (Intel Xeon).", "Our DFT code, r²SCAN single point with electric field gradients on a coarser k-mesh as a check (24 atoms, 288 k-points, spin-polarised): 4.7 min on 16 vCPUs (Intel Xeon).", "Our DFT code, r²SCAN single point, with its SCF unconverged (24 atoms, 288 k-points, spin-polarised): 13 min on 16 vCPUs (AMD EPYC).", "Our DFT code, r²SCAN single point (24 atoms, 288 k-points, spin-polarised): 17 min on 32 vCPUs (Intel Xeon).", "Together these used 15 vCPU-hours."]}}